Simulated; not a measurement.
{"formula": "Rb2Zr(IO3)6", "space_group": "R-3", "property": "effective masses", "method": {"name": "r²SCAN without spin–orbit coupling or phonons, as the bare bands' conductivity masses, averaged over each edge's carriers at 300 K", "program": "The DFT code and BoltzTraP2 26.3.1", "known_error": "We have no test on bands as narrow as its holes', whose masses depend strongly on the functional, and whose real carriers often hop as small polarons, while in our tests the electrons' masses of 12 semiconductors were 8% off HSE06's."}, "notes": ["A carrier's mass is the harmonic mean over directions.", "The distance to the next band is the least at one k-point, among the states within 0.1 eV of the edge.", "Spin–orbit coupling on its heavy atoms can change the masses markedly.", "Coordinates of k are in the reciprocal axes of the conventional cell.", "The remaining notes are on the crystal's structure and ground state.", "The gap in r²SCAN is typically 20 to 30% too narrow, by our tests."], "structure": {"cell": {"a": 11.63, "c": 11.599}, "sites": [["Rb", "6c", 0, 0, 0.3335], ["Zr", "3a", 0, 0, 0], ["I", "18f", 0.0137, 0.3954, 0.7807], ["O", "18f", 0.0434, 0.5781, 0.3564], ["O", "18f", 0.0463, 0.1586, 0.1104], ["O", "18f", 0.0681, 0.5478, 0.122]], "relaxed_in": "r²SCAN", "starting_structure": "a measured one from the Crystallography Open Database"}, "values": {"electron_mass_mₑ": 2.6, "electron_masses_by_direction_mₑ": {"in the ab plane": 2.7, "along c": 2.5}, "electron_density_of_states_mass_mₑ": 4.2, "effective_density_of_conduction_states_at_300_K_per_cm3": 2.2e+20, "conduction_bottom_at": "zone-boundary point k = (0, 1, 0.5)", "distance_to_the_next_conduction_band_eV": 0.06, "hole_mass_mₑ": 3.5, "hole_masses_by_direction_mₑ": {"in the ab plane": 5.0, "along c": 2.2}, "hole_density_of_states_mass_mₑ": 3.6, "effective_density_of_valence_states_at_300_K_per_cm3": 1.7e+20, "valence_top_at": "Γ", "distance_to_the_next_valence_band_eV": 0.16}, "ground_state": {"method": "r²SCAN", "program": "dft", "energy_above_hull_meV_per_atom": 0, "magnetic_order": "none"}, "run_times": {"this_property": ["r²SCAN single point with band energies, 5 runs (27 atoms, 3×3×3 k-mesh): from 11 s (bands at 26 k-points) to 44 s (bands at 320 k-points) on 16 vCPUs (AMD EPYC), summing to 2.5 min.", "r²SCAN single point with band energies (27 atoms, 3×3×3 k-mesh, bands at 1 k-point): 14 s on 4 vCPUs (AMD EPYC).", "BoltzTraP2, band interpolation and Boltzmann transport (27 atoms, 9 bands, 439 irreducible k-points): 5 s on 4 vCPUs (AMD EPYC).", "Together these used 42 vCPU-minutes."]}}